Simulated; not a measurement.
{"material": "amorphous SiO₂/largely crystalline HfO₂ with an oxide layer of 50% Ca and 50% Zr", "family": "dipole layers between amorphous silica and largely crystalline hafnia", "design": {"dopant": "Zr", "codopant": "Ca", "share": 50}, "added_cations_1e14_per_cm2": {"Ca": 3.63, "Zr": 3.63}, "method": "Learned potentials made this structure. NEP89 quenched the two films, and PET-MAD relaxed them, and then, with every mass set to 25 u, melted the middle of the stack at 5000 K, held it at 3200 K for 4.5 ps, cooled it to 1400 K in 9 ps and then to 100 K, and relaxed it. r²SCAN at 500 eV (PAW, Γ point, dipole correction) then relaxed it for up to 12 steps, towards 0.12 eV/Å. Atoms tagged 0 stayed where the potentials put them, and those tagged 2 moved as one body. The undoped stacks' and crystalline oxides' values were calculated beforehand in the DFT code, with the same PAW files. A threshold shift is the vacuum step of a blank, which is the same stack with a layer of HfO₂, less this stack's.", "check_against_measurements": "This method missed its check: for six elements, differences between mean shifts were 0.32 V off, where 0.25 was allowed and predicting no change gives 0.44. That supports a large change's direction, and not its size. The other quantities are unchecked. No measured shift was compared for Ca. No measured shift was compared for Zr.", "limits": "There is no silicon channel, gate metal or fixed charge, and the layer was put at the interface by hand. The potentials have no explicit long-range electrostatics. PET-MAD's energies favour large dipoles more than r²SCAN's do, so it probably exaggerates differences between layers. The slab's free faces can set its gap. The melt's height is fixed by an assumed volume for each oxide, which the added thickness mostly repeats.", "note": "This is one small glass. Its step scatters from glass to glass by 0.6 to 1.2 V, depending on the layer, so only the mean of many is a prediction. A state's shares are as the DFT code divides it among the atoms, and another division would give other shares.", "zero_of_the_shifts": "The blank only adds HfO₂ to HfO₂, which should shift nothing, yet its vacuum step lies 0.26 ± 0.05 V from that of the stack with no layer, for an unknown cause. So the zero of these shifts is unsure by about that much, and those from the blank were mostly more negative than the measured ones.", "threshold_shift_of_all_cells_V": {"mean": -0.482, "standard_error": 0.075, "cells": 127, "mean_from_the_stack_with_no_layer": -0.213}, "r2SCAN": {"vacuum_step_hafnia_less_silica_eV": -0.038, "slab_gap_eV": 3.701, "highest_filled_state_shares": {"Si": 0.0, "O": 0.93, "Hf": 0.04, "Ca": 0.03, "Zr": 0.0}, "lowest_empty_state_shares": {"Si": 0.16, "O": 0.64, "Hf": 0.02, "Ca": 0.05, "Zr": 0.13}, "threshold_shift_V": -1.567, "largest_force_left_eV_per_angstrom": 0.275, "dopants": {"Ca": {"effective_coordination_number": 4.83, "oxygen_bond_angstrom": 2.345, "share_of_its_oxygens_on_Si": 0.53, "share_of_its_oxygens_on_Hf": 0.47}, "Zr": {"effective_coordination_number": 5.04, "oxygen_bond_angstrom": 2.046, "share_of_its_oxygens_on_Si": 0.16, "share_of_its_oxygens_on_Hf": 0.68}}, "Si_O_Si_bridges": 44, "oxygens_on_one_Si": 8, "O_O_bonds": 0}, "structure_from_the_learned_potentials": {"cell_angstrom": [10.5, 10.5, 29.0], "elements": "Si Si O O Si O O Si O Si Si Si O O O O Si Si O O O O Si O O O O O Si O Si O O O O O Si O Si O Si O O O O O O O O O Si O Si Si Si Si O Si O O O O O Si Si O O O O O O Si O Hf O Hf O O O O O O O O O Hf O Hf Hf O O O O O O Hf Hf O Hf Hf O O O O O O Hf Hf O Hf Hf Hf O O Hf O Hf O O Hf O Hf O O Hf Hf O Hf O O O O O O Hf O O O O Hf O Hf O O O O Ca O Ca O Zr Ca O Zr Zr O O O O Zr O O Ca O", "tags": "01100001000110100010110101011010010101101011100000010111000111101101010122212111112121121221121211112112222111212221222222221211222111221122111111111111111111111111", "positions_angstrom": [[4.136, 7.156, 6.35], [6.868, 9.858, 11.569], [7.68, 2.67, 11.193], [8.192, 3.64, 8.668], [0.783, 10.255, 6.002], [3.46, 0.611, 9.034], [5.888, 6.121, 8.568], [2.702, 6.281, 10.715], [10.328, 5.417, 7.946], [1.398, 2.364, 6.495], [1.23, 7.497, 5.921], [6.682, 7.395, 13.564], [8.076, 9.397, 10.556], [1.045, 3.868, 6.071], [2.878, 4.673, 10.55], [9.166, 0.664, 8.867], [3.33, 0.616, 7.426], [4.938, 7.411, 8.965], [5.209, 6.696, 13.707], [4.761, 0.127, 6.887], [6.597, 2.589, 13.638], [7.13, 8.13, 14.913], [5.347, 4.935, 7.546], [2.969, 10.357, 11.394], [4.253, 4.158, 8.455], [6.481, 8.502, 12.369], [7.31, 9.97, 7.102], [9.512, 7.64, 9.272], [9.431, 8.517, 10.634], [4.71, 5.647, 6.23], [8.532, 3.662, 10.252], [0.608, 2.029, 7.876], [0.932, 1.259, 5.366], [1.006, 1.127, 10.336], [3.703, 7.352, 7.908], [5.461, 4.48, 10.974], [5.804, 9.42, 7.171], [4.056, 2.328, 10.713], [9.081, 6.011, 12.328], [8.168, 1.87, 6.721], [10.413, 1.659, 9.27], [9.794, 10.191, 6.598], [4.59, 3.362, 15.266], [5.538, 0.041, 10.856], [1.334, 6.605, 9.904], [0.265, 6.257, 5.477], [1.03, 7.616, 7.55], [5.348, 8.243, 6.103], [2.071, 10.156, 7.02], [5.714, 8.797, 8.674], [7.937, 3.423, 7.094], [10.028, 2.971, 10.179], [8.584, 0.428, 7.345], [1.339, 10.435, 11.394], [4.277, 3.89, 10.127], [1.588, 5.568, 13.405], [6.418, 3.913, 6.918], [10.377, 4.962, 6.384], [2.784, 7.264, 5.493], [4.055, 7.161, 10.343], [0.374, 9.254, 10.869], [8.801, 5.069, 11.018], [10.451, 5.476, 13.072], [0.256, 6.779, 8.715], [4.08, 0.71, 10.516], [7.707, 6.124, 13.203], [2.973, 2.084, 6.797], [9.362, 7.525, 11.895], [0.846, 8.879, 5.15], [2.124, 6.203, 14.819], [8.918, 4.305, 6.139], [7.816, 2.039, 12.724], [3.49, 0.342, 23.786], [10.109, 7.34, 22.322], [5.976, 2.091, 22.022], [8.329, 5.639, 19.689], [5.973, 5.59, 22.029], [4.552, 7.23, 20.107], [9.494, 8.956, 17.927], [4.36, 9.076, 18.326], [7.916, 0.609, 15.705], [5.247, 0.41, 16.333], [0.724, 9.088, 22.03], [9.223, 2.417, 13.399], [0.722, 5.591, 22.035], [0.545, 7.325, 18.58], [9.719, 5.682, 18.28], [2.196, 2.091, 23.414], [5.994, 2.023, 15.556], [8.738, 3.839, 23.791], [8.699, 2.096, 21.826], [6.917, 8.983, 17.826], [9.715, 2.127, 18.188], [3.452, 2.098, 21.83], [9.81, 0.292, 20.097], [10.109, 3.84, 22.319], [3.237, 2.147, 19.722], [4.39, 5.346, 18.134], [0.532, 3.939, 18.388], [8.535, 2.098, 19.775], [5.974, 9.089, 22.027], [7.267, 7.442, 19.876], [9.794, 3.846, 20.179], [3.45, 9.088, 21.833], [3.487, 3.84, 23.788], [8.696, 5.589, 21.834], [2.195, 5.589, 23.419], [3.03, 9.118, 19.778], [4.556, 0.336, 20.177], [8.348, 9.117, 19.602], [2.195, 9.089, 23.417], [8.239, 9.266, 16.124], [8.738, 0.343, 23.781], [8.736, 7.34, 23.792], [7.444, 9.089, 23.415], [9.799, 7.454, 20.168], [10.112, 0.341, 22.314], [6.297, 3.839, 23.84], [3.447, 5.589, 21.832], [7.446, 2.091, 23.411], [3.487, 7.339, 23.787], [4.862, 0.341, 22.316], [6.299, 0.342, 23.84], [1.047, 3.839, 23.846], [3.14, 5.557, 19.72], [7.444, 5.589, 23.417], [1.985, 7.327, 20.021], [5.815, 3.909, 18.393], [1.049, 0.341, 23.84], [1.046, 7.342, 23.85], [6.296, 7.341, 23.843], [2.679, 9.166, 14.777], [4.722, 2.127, 18.293], [2.127, 4.06, 13.423], [4.858, 3.84, 22.315], [8.698, 9.086, 21.832], [4.6, 3.857, 20.207], [1.744, 5.686, 18.105], [0.724, 2.092, 22.027], [4.859, 7.338, 22.316], [2.044, 0.404, 19.923], [5.55, 0.166, 18.272], [7.298, 3.722, 19.757], [2.045, 3.869, 19.927], [9.913, 8.795, 15.067], [2.344, 6.545, 12.298], [2.618, 4.147, 15.971], [0.542, 0.67, 16.223], [5.136, 4.324, 13.188], [0.486, 3.809, 16.427], [3.71, 7.504, 14.895], [9.352, 2.412, 15.886], [6.92, 5.67, 18.157], [0.672, 0.496, 18.35], [0.895, 9.978, 14.75], [6.983, 2.989, 16.952], [4.652, 7.293, 16.481], [1.857, 2.166, 18.154], [1.563, 9.085, 18.2], [5.619, 7.262, 18.323], [7.549, 0.436, 12.552], [7.297, 0.492, 19.397], [0.636, 2.786, 12.354], [0.912, 0.428, 12.875]]}, "structure_after_r2SCAN": {"cell_angstrom": [10.5, 10.5, 29.0], "elements": "Si Si O O Si O O Si O Si Si Si O O O O Si Si O O O O Si O O O O O Si O Si O O O O O Si O Si O Si O O O O O O O O O Si O Si Si Si Si O Si O O O O O Si Si O O O O O O Si O Hf O Hf O O O O O O O O O Hf O Hf Hf O O O O O O Hf Hf O Hf Hf O O O O O O Hf Hf O Hf Hf Hf O O Hf O Hf O O Hf O Hf O O Hf Hf O Hf O O O O O O Hf O O O O Hf O Hf O O O O Ca O Ca O Zr Ca O Zr Zr O O O O Zr O O Ca O", "tags": "01100001000110100010110101011010010101101011100000010111000111101101010122212111112121121221121211112112222111212221222222221211222111221122111111111111111111111111", "positions_angstrom": [[4.136, 7.156, 6.35], [6.845, 9.885, 11.482], [7.529, 2.634, 11.065], [8.192, 3.64, 8.668], [0.783, 10.255, 6.002], [3.46, 0.611, 9.034], [5.888, 6.121, 8.568], [2.688, 6.288, 10.706], [10.328, 5.417, 7.946], [1.398, 2.364, 6.495], [1.23, 7.497, 5.921], [6.532, 7.414, 13.379], [8.136, 9.484, 10.547], [1.045, 3.868, 6.071], [2.855, 4.684, 10.53], [9.166, 0.664, 8.867], [3.33, 0.616, 7.426], [4.938, 7.411, 8.965], [5.068, 6.711, 13.441], [4.761, 0.127, 6.887], [6.435, 2.701, 13.536], [6.84, 8.267, 14.684], [5.347, 4.935, 7.546], [2.953, 10.399, 11.414], [4.253, 4.158, 8.455], [6.426, 8.466, 12.123], [7.31, 9.97, 7.102], [9.509, 7.655, 9.246], [9.444, 8.534, 10.612], [4.71, 5.647, 6.23], [8.474, 3.643, 10.249], [0.608, 2.029, 7.876], [0.932, 1.259, 5.366], [1.009, 1.123, 10.3], [3.703, 7.352, 7.908], [5.427, 4.515, 10.972], [5.804, 9.42, 7.171], [4.019, 2.351, 10.708], [8.999, 6.018, 12.283], [8.168, 1.87, 6.721], [10.4, 1.665, 9.266], [9.794, 10.191, 6.598], [4.686, 3.821, 15.487], [5.529, 0.081, 10.769], [1.315, 6.603, 9.908], [0.265, 6.257, 5.477], [1.03, 7.616, 7.55], [5.348, 8.243, 6.103], [2.071, 10.156, 7.02], [5.714, 8.797, 8.674], [7.937, 3.423, 7.094], [9.976, 2.947, 10.198], [8.584, 0.428, 7.345], [1.321, 10.445, 11.38], [4.26, 3.903, 10.126], [1.487, 5.546, 13.369], [6.418, 3.913, 6.918], [10.377, 4.962, 6.384], [2.784, 7.264, 5.493], [4.03, 7.174, 10.333], [0.411, 9.226, 10.838], [8.715, 5.06, 10.989], [10.376, 5.437, 12.983], [0.256, 6.779, 8.715], [4.058, 0.737, 10.514], [7.63, 6.174, 13.149], [2.973, 2.084, 6.797], [9.339, 7.521, 11.849], [0.846, 8.879, 5.15], [1.945, 6.239, 14.76], [8.918, 4.305, 6.139], [7.632, 2.086, 12.624], [2.746, 0.654, 23.412], [9.366, 7.652, 21.949], [5.232, 2.403, 21.649], [7.67, 5.9, 19.323], [5.23, 5.902, 21.656], [3.854, 7.547, 19.734], [8.952, 9.332, 17.654], [3.816, 9.382, 17.962], [7.604, 0.896, 15.464], [4.798, 0.716, 15.99], [-0.019, 9.4, 21.656], [9.074, 2.508, 13.184], [-0.022, 5.903, 21.662], [-0.098, 7.638, 18.236], [9.073, 5.99, 17.893], [1.453, 2.403, 23.041], [5.869, 2.189, 15.521], [7.995, 4.151, 23.417], [7.955, 2.408, 21.453], [6.386, 9.325, 17.5], [9.143, 2.43, 17.798], [2.708, 2.409, 21.457], [9.111, 0.619, 19.72], [9.366, 4.152, 21.946], [2.521, 2.431, 19.382], [3.707, 5.649, 17.751], [-0.103, 4.263, 18.044], [7.768, 2.434, 19.274], [5.231, 9.401, 21.653], [6.591, 7.71, 19.493], [9.065, 4.148, 19.763], [2.707, 9.4, 21.46], [2.744, 4.152, 23.415], [7.953, 5.901, 21.46], [1.452, 5.901, 23.045], [2.415, 9.391, 19.381], [3.844, 0.644, 19.805], [7.692, 9.42, 19.304], [1.452, 9.401, 23.044], [7.796, 9.515, 15.9], [7.995, 0.655, 23.407], [7.993, 7.652, 23.419], [6.701, 9.4, 23.041], [9.111, 7.747, 19.8], [9.369, 0.652, 21.94], [5.553, 4.151, 23.466], [2.703, 5.901, 21.459], [6.703, 2.403, 23.037], [2.743, 7.651, 23.414], [4.119, 0.653, 21.942], [5.556, 0.654, 23.467], [0.303, 4.15, 23.473], [2.461, 5.889, 19.358], [6.701, 5.901, 23.044], [1.3, 7.658, 19.689], [5.121, 4.169, 18.102], [0.306, 0.653, 23.467], [0.303, 7.654, 23.476], [5.553, 7.653, 23.469], [2.372, 9.185, 14.428], [3.945, 2.412, 17.932], [2.1, 4.065, 13.381], [4.115, 4.152, 21.941], [7.955, 9.398, 21.458], [3.888, 4.171, 19.816], [1.096, 6.027, 17.784], [-0.019, 2.404, 21.653], [4.116, 7.65, 21.943], [1.356, 0.649, 19.596], [4.952, 0.516, 18.012], [6.561, 4.09, 19.545], [1.344, 4.197, 19.567], [9.531, 8.946, 14.959], [2.305, 6.54, 12.289], [2.395, 4.262, 16.033], [0.198, 0.904, 15.926], [4.941, 4.412, 13.176], [0.132, 4.124, 16.08], [3.474, 7.588, 14.506], [9.246, 2.584, 15.49], [6.272, 5.877, 17.778], [0.021, 0.757, 18.076], [0.6, 10.016, 14.672], [6.506, 2.68, 17.378], [4.417, 7.61, 16.081], [1.205, 2.45, 17.844], [1.006, 9.354, 17.77], [5.053, 7.563, 18.01], [7.406, 0.466, 12.536], [6.583, 0.706, 19.268], [0.587, 2.785, 12.315], [0.768, 0.474, 12.802]]}, "run_times": ["melt and quench of 2 cells with the learned potential PET-MAD, 64 runs (164 atoms): 1,963 to 5,732 s each on 4 vCPUs (AMD EPYC, Intel Xeon).", "r²SCAN relaxation, 127 runs (164 atoms): 104 to 916 s each on 16 vCPUs (AMD EPYC, Intel Xeon).", "HSE06 single point, 4 runs (164 atoms): 477 to 692 s each on 16 vCPUs (AMD EPYC, Intel Xeon)."]}